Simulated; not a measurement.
{"material": "amorphous GeSe₄", "nominal_atomic_percent": {"Ge": 20.0, "Se": 80.0}, "how_its_cells_were_made": "A learned potential (a NEP) cooled 6 melts of about 100 atoms (starting temperature 1200 K) at 0.7 K/ps, under 0.3 GPa, and another, PET-MAD, annealed them. VASP, in r²SCAN+rVV10 without spin, then relaxed each glass's atoms and volume at 0 K. The melts were cooled under a load, which was chosen to bring six trial glasses near their measured densities. So fast a quench leaves more disorder than a real glass has, and the composition may really crystallise or unmix.", "cell": "Number 6 of 6. One cell's values scatter about the glass's.", "atoms_in_the_cell": {"Ge": 20, "Se": 80}, "structure": {"method": "A learned potential's quench, last relaxed in r²SCAN+rVV10 by our DFT code.", "cubic_cell_side_angstrom": 14.637, "positions_angstrom": {"Ge": [[4.75, 11.12, 13.94], [9.25, 13.05, 2.47], [3.05, 12.07, 6.86], [8.61, 11.4, 9.03], [11.15, 13.55, 10.24], [6.94, 5.11, 10.77], [11.02, 6.62, 5.37], [5.23, 9.75, 4.85], [12.28, 2.9, 4.87], [12.19, 5.76, 11.49], [12.8, 12.42, 13.42], [7.95, 8.3, 5.03], [12.56, 9.07, 12.2], [11.99, 2.19, 10.42], [8.04, 0.06, 4.78], [1.24, 10.09, 13.01], [12.86, 9.18, 3.77], [6.08, 8.16, 12.21], [0.48, 10.35, 5.39], [13.85, 3.43, 1.89]], "Se": [[8.22, 3.51, 1.77], [9.55, 3.09, 13.05], [11.14, 0.75, 8.73], [6.98, 13.4, 3.12], [4.21, 12.74, 8.82], [4.08, 6.87, 12.38], [5.17, 4.83, 0.06], [14.56, 5.54, 11.74], [1.36, 8.09, 14.34], [0.81, 12.5, 4.43], [7.59, 13.1, 10.35], [2.14, 5.3, 7.28], [10.56, 2.75, 6.38], [3.08, 3.83, 0.06], [8.05, 6.46, 3.62], [11.79, 7.17, 3.19], [2.38, 14.18, 9.47], [0.58, 2.24, 3.49], [11.13, 10.78, 13.0], [6.88, 2.15, 5.0], [9.3, 13.85, 11.76], [7.44, 2.78, 10.93], [2.31, 4.69, 2.16], [3.59, 10.62, 1.32], [4.51, 11.99, 5.0], [5.92, 3.4, 1.86], [4.29, 6.21, 7.19], [14.56, 9.7, 11.1], [7.56, 3.84, 7.48], [10.96, 11.62, 8.9], [3.17, 2.29, 5.38], [12.2, 14.02, 0.43], [8.34, 9.21, 9.9], [11.07, 4.31, 9.98], [13.25, 13.62, 11.37], [2.46, 3.0, 7.52], [3.57, 8.18, 4.15], [0.57, 9.03, 3.4], [4.41, 0.27, 14.38], [0.19, 5.62, 1.87], [7.41, 11.75, 7.0], [12.64, 5.9, 6.93], [5.92, 13.18, 13.8], [3.53, 8.37, 0.58], [4.6, 6.22, 4.86], [5.01, 0.99, 5.97], [14.22, 2.58, 14.32], [3.34, 1.19, 10.78], [11.37, 5.89, 13.73], [2.64, 0.31, 12.9], [7.87, 5.87, 8.69], [3.3, 10.81, 12.06], [14.36, 2.02, 10.59], [11.62, 3.46, 2.59], [12.99, 7.58, 14.09], [7.8, 14.11, 7.08], [11.28, 1.52, 12.64], [8.85, 1.79, 0.29], [11.51, 7.82, 10.5], [6.33, 8.77, 6.73], [1.94, 10.0, 7.21], [6.12, 2.64, 8.9], [12.9, 9.88, 6.05], [4.57, 5.39, 10.58], [13.52, 0.91, 4.47], [7.14, 9.85, 3.4], [10.18, 0.17, 3.82], [9.99, 10.98, 3.47], [1.38, 13.68, 6.38], [9.48, 12.95, 0.2], [14.51, 0.34, 0.24], [7.87, 6.57, 12.39], [9.93, 8.51, 6.32], [5.99, 9.23, 10.1], [12.1, 10.96, 2.4], [6.67, 9.68, 13.91], [13.92, 4.57, 5.48], [9.35, 4.93, 5.03], [0.28, 4.18, 9.87], [0.15, 11.62, 14.48]]}}, "density": {"method": "The volume that VASP's r²SCAN+rVV10 gave after the learned potential's quench.", "known_error": "It was about 4% under the measured density in 32 chalcogenide glasses and films.", "g_per_cm3": 4.11}, "thermal_conductivity": {"method": "Calculated by the harmonic theory of Allen and Feldman, in r²SCAN+rVV10 without spin, by our plane-wave PAW DFT code. That relaxed the cell's atoms again at its volume, to 0.003 eV/Å, and found its force constants by perturbation theory, at 300 eV and Γ. They were interpolated to 4×4×4 wavevectors. The long-ranged forces of the Born charges are left out in this cell, where the filled and empty levels at that k-point, which may be a defect's, lie within 0.5 eV, and the levels there are smeared by 0.05 eV. A mode's diffusivity sums its couplings to the others by the heat flux, and we gave that sum's delta function a Gaussian's standard deviation of 0.37 meV, which is four spacings of the lower half of the modes. The modes have Bose–Einstein statistics, and the structure is frozen at every temperature. Anharmonicity, the long free paths of sound waves, any electrons' heat and a film's interfaces are left out.", "known_error": "It usually reads low, and it failed its check on changes. For about 35 chalcogenide glasses and films at room temperature, it gave a median of about 0.75 of the measured value, and 0.6 to 1.15 for eight in ten. Most bulk selenides read about 0.7, as did Ge₂Sb₂Te₅, the best-measured film, while one laboratory's films and two Te-rich glasses mostly read high. It followed the changes among bulk Ge–Ga–Se glasses, but among like tellurides it did worse than assuming none. Other temperatures are unchecked, and many such glasses soften or crystallise below 600 K.", "at_300_k_w_per_m_k": 0.136, "along_x_y_and_z_at_300_k_w_per_m_k": [0.155, 0.154, 0.0988], "by_temperature_w_per_m_k": {"100 K": 0.124, "150 K": 0.131, "200 K": 0.134, "250 K": 0.135, "300 K": 0.136, "400 K": 0.137, "500 K": 0.138, "600 K": 0.138}}, "run_times": ["r²SCAN+rVV10 relaxation, perturbation theory and Allen–Feldman sums in our DFT code (100 atoms): 1,129 s on 16 vCPUs (AMD EPYC)."]}